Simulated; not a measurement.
{"formula": "FeCr2O8(NO2)", "space_group": "C2/m", "property": "Bader charges", "method": {"name": "r²SCAN+U+rVV10 (U = 2.5 eV on Fe and 1 eV on Cr), with Bader's analysis of the density", "program": "our DFT code", "known_error": "In our tests on over 100 crystals, our DFT code's and VASP's mean charges of an element differed by 0.01 e in the median, and by about 0.3 e at most, in perchlorates, where our DFT code's match a calculation with all the electrons."}, "notes": ["Sites are numbered by element in the order of the structure's list, and are given only where an element's atoms differ by 0.05 e or more.", "A Bader charge is not an oxidation state: in a salt it's usually smaller, and in an alloy it also counts how the atoms share the space.", "Our own script averages the atoms' charges, and gives any maximum of the density on a bond between two like atoms of a non-metal or metalloid to those atoms.", "The remaining notes are on the crystal's structure and ground state.", "In our tests on oxides, the gap in r²SCAN with a U missed measured ones by 0.5 eV on average, and was about as often too wide as too narrow.", "r²SCAN+U+rVV10 can choose the wrong magnetic order, or give one to a crystal that really has none."], "values": {"mean_charges_e": {"Fe": 2.02, "Cr": 2.21, "N": 1.03, "O": -0.75}, "charges_of_unlike_sites_e": {"O1": -0.09, "O2": -0.91, "O3": -0.76, "O4": -0.99}, "mean_basin_volumes_Å3": {"Fe": 7.5, "Cr": 7.1, "N": 6.5, "O": 14.5}}, "structure": {"cell": {"a": 8.475, "b": 5.535, "c": 7.637, "beta": 104.39}, "sites": [["Fe", "2a", 0, 0, 0], ["Cr", "4i", 0.4046, 0, 0.2003], ["N", "2c", 0, 0, 0.5], ["O", "4i", 0.1343, 0, 0.5611], ["O", "4i", 0.2415, 0, 0.0313], ["O", "4i", 0.3497, 0, 0.3843], ["O", "8j", -0.0145, 0.2513, 0.8085]], "relaxed_in": "r²SCAN+U+rVV10 (U = 2.5 eV on Fe and 1 eV on Cr)", "starting_structure": "a calculated one from the Alexandria database"}, "ground_state": {"method": "r²SCAN+U+rVV10", "program": "our DFT code", "energy_above_hull_meV_per_atom": 65, "magnetic_order": "antiferromagnetic"}, "run_times": {"this_property": ["Our DFT code, r²SCAN+U+rVV10 single point with Bader charges (28 atoms, 120 k-points, spin-polarised): 49 s on 16 vCPUs (AMD EPYC)."]}}